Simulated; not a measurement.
{"formula": "BaSb2P", "space_group": "C2/m", "property": "effective masses", "method": {"name": "r²SCAN+rVV10 without spin–orbit coupling or phonons, as the bare bands' conductivity masses, averaged over each edge's carriers at 300 K", "program": "The DFT code and BoltzTraP2 26.3.1", "known_error": "Our tests don't cover masses that fail their checks, or that are from a gap under 0.1 eV."}, "caution": "Some of these results are doubtful; see the notes after them.", "values": {"electron_mass_mₑ": null, "hole_mass_mₑ": null}, "structure": {"cell": {"a": 12.287, "b": 8.554, "c": 5.314, "beta": 113.68}, "sites": [["Ba", "4i", 0.1741, 0, 0.3378], ["Sb", "8j", 0.1016, 0.26, 0.7532], ["P", "4i", 0.4063, 0, 0.972]], "relaxed_in": "r²SCAN+rVV10", "starting_structure": "a calculated one from the Open Quantum Materials Database"}, "ground_state": {"method": "r²SCAN+rVV10", "program": "dft", "energy_above_hull_meV_per_atom": 100, "magnetic_order": "none"}, "notes_on_the_results": {"notes": ["Carrier masses, by BoltzTraP2 on the DFT code's bands in r²SCAN+rVV10 without spin–orbit coupling, whose gap is 0.05 eV. They are averaged over the carriers in all of a band edge's valleys at 300 K, with one relaxation time. Below, k is in the reciprocal axes of the conventional cell. The figures in these notes are only a guide, and aren't given as values.", "Electrons, whose edge lies at a point near k = (0.17, 0, −0.03): 0.21 mₑ along b, 0.51 at 9° from c and 1.45 at 9° from the normal to the bc plane, with a harmonic mean of 0.40. Their density-of-states mass, with all bands and valleys, is 0.71 mₑ. At the edge's own wavevector, the next band lies 0.88 eV higher. Among the states within 0.1 eV of the edge, that vertical distance falls to about 0.54 eV.", "Holes, whose edge lies at a point near k = (0.02, 0, 0.36): 0.20 mₑ along b, 0.29 at 2° from a and 1.65 at 2° from the normal to the ab plane, with a harmonic mean of 0.34. Their density-of-states mass, with all bands and valleys, is 0.67 mₑ. At the edge's own wavevector, the next band lies 0.94 eV lower. Among the states within 0.1 eV of the edge, that vertical distance falls to about 0.68 eV.", "With a gap under 0.1 eV the masses are unsure, since a slight error in the levels could close it, or change a light mass greatly.", "The remaining notes are on the crystal's structure and ground state.", "In r²SCAN+rVV10, a gap as narrow as this crystal's is often half the real one, or less."]}, "run_times": {"this_property": ["r²SCAN+rVV10 single point with band energies, 7 runs (8 atoms, 192 k-points): from 11 s (bands at 110 k-points) to 35 s (bands at 320 k-points) on 16 vCPUs (Intel Xeon), summing to 2.2 min.", "BoltzTraP2, band interpolation and Boltzmann transport (8 atoms, 2 bands, 657 irreducible k-points): 26 s on 4 vCPUs (AMD EPYC).", "Together these used 37 vCPU-minutes."]}}